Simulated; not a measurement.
{"formula": "KBiO3", "space_group": "Pn-3", "property": "core-level shift in X-ray photoemission", "of": {"line": "O 1s", "reference": "IrO₂, in space group 136"}, "method": {"name": "r²SCAN without spin–orbit coupling, with a core electron taken out of one atom in a supercell of 60 atoms, and the valence electrons relaxed (ΔSCF). Our own script subtracts the reference crystal's result", "program": "VASP 6.6.1, with our DFT code and pydefect 0.10.1 for a charged supercell's images", "known_error": "In our tests on 16 lines of oxides with a gap, 11 shifts were 0.4 to 1.5 eV above the measured ones, by 1.1 on average, and the others, which were Ti's and those of the narrow-gap Bi₂O₂Se, were up to 0.8 below them."}, "notes": ["The hole leaves the supercell charged. The screening part includes a correction of +0.49 eV for its periodic images, with the electrons' permittivity of 4.1 that our DFT code gives in r²SCAN.", "Counted from the valence band's top, as the known error's measurements of such crystals are too, a shift tells as much of that top as of the atom's charge. Counted from the Fermi level, as most spectra are, the line would lie higher by up to that top's real distance from the conduction band. The top is r²SCAN's, whose error differs between kinds of state, so a small shift between two crystals with unlike tops may be the functional's.", "The sites of O are numbered as the structure lists them, and a value without a site is the mean over its atoms.", "A positive shift is a higher binding energy than the reference's. The initial-state part is from the level's depth in the ground state, and the screening part is positive where the hole is screened less well than in the reference. Satellites, vibrations and surfaces are left out.", "The level's depth is from the crystal's own cell, and the screening part from two runs of the supercell with the same settings, with the hole and without. There the hole's atom is a species of its own, and the others may have softer PAW files.", "The reference was calculated at its measured structure.", "The remaining notes are on the crystal's structure and ground state.", "A real form can lie above another if it is made at high pressure or temperature. DFT can also misrank two forms, as r²SCAN puts rutile above anatase, and hcp Co above bcc.", "The gap in r²SCAN is typically 20 to 30% too narrow, by our tests."], "caution": "The crystal's structure or ground state is in some doubt; see the notes after the results.", "structure": {"origin_choice": 2, "cell": {"a": 10.038}, "sites": [["K", "4b", 0, 0, 0], ["K", "8e", 0.4058, 0.4058, 0.4058], ["Bi", "12g", 0.09, 0.75, 0.25], ["O", "12f", 0.6103, 0.25, 0.25], ["O", "24h", 0.0375, 0.086, 0.747]], "relaxed_in": "r²SCAN", "starting_structure": "a calculated one from the Materials Project"}, "values": {"binding_energy_from_the_valence_band_top_eV": 527.5, "binding_energy_shift_eV": -2.5, "initial_state_part_eV": -3.42, "screening_part_eV": 0.91, "binding_energy_from_the_valence_band_top_by_site_eV": {"O1": 527.39, "O2": 527.55}, "binding_energy_shift_by_site_eV": {"O1": -2.61, "O2": -2.45}, "initial_state_part_by_site_eV": {"O1": -3.47, "O2": -3.39}, "screening_part_by_site_eV": {"O1": 0.86, "O2": 0.93}, "counted_from": "the valence band's top", "reference_counted_from": "the Fermi level"}, "ground_state": {"method": "r²SCAN", "program": "our DFT code", "energy_above_hull_meV_per_atom": 6, "magnetic_order": "none"}, "notes_on_the_results": {"notes": ["The remaining notes are on the crystal's structure and ground state.", "The crystal lies 6 meV per atom above another structure of this formula, one built by analogy with a form of KSbO₃, in space group R-3."]}, "run_times": {"this_property": ["Our DFT code, r²SCAN DFPT permittivity and Born charges with their ground state (60 atoms, 32 k-points, further k-points of its own for the field's response): 5.3 min on 16 vCPUs (AMD EPYC).", "pydefect, image-charge correction: 1 s on 4 vCPUs (Intel Xeon).", "Its runs, timed or not, include those on its reference."]}}